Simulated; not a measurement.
{"formula": "LuCoC2", "space_group": "Amm2", "property": "relaxed structure and ground state", "method": {"name": "PBE+D3", "program": "dft", "in_general": "The crystal is relaxed with density functional theory in a plane-wave PAW code, using PBE+D3, with spin. That is PBE, a GGA functional, with the D3(BJ) correction for dispersion forces. DFT starts from a learned potential's guess (PET-MAD or PET-OMat) where that lies near the starting structure, and from the starting structure too where the guess goes far. A few collinear magnetic orders are tried wherever a moment survives, and the relaxation keeps the starting symmetry unless such an order lowers it. All this is at 0 K, for perfectly ordered crystals, without zero-point energy, spin–orbit coupling or a Hubbard U."}, "values": {"volume_Å3_per_atom": 11.17, "density_g_per_cm3": 9.59, "formation_energy_eV_per_atom": -0.364, "band_gap_eV": 0.0, "magnetic_order": "none"}, "structure": {"cell": {"a": 3.398, "b": 4.454, "c": 5.905}, "sites": [["Lu", "2a", 0, 0, 0], ["Co", "2b", 0.5, 0, 0.383], ["C", "4e", 0.5, 0.1547, 0.6937]], "relaxed_in": "PBE+D3", "starting_structure": "a calculated one from the Materials Project", "before_relaxation": {"space_group": "Amm2", "cell": {"a": 3.413, "b": 4.445, "c": 5.909}, "sites": [["Lu", "2a", 0, 0, 0], ["Co", "2b", 0.5, 0, 0.3832], ["C", "4e", 0.5, 0.1548, 0.6931]]}}, "notes_on_the_results": {"notes": ["Relaxed LuCoC₂: space group Amm2, 4 atoms in the primitive cell, 11.17 Å³ per atom, 9.59 g/cm³", "Neighbours: Lu has 8 C (4 at 2.56 and 4 at 2.58 Å), 6 Co (2 at 2.83 and 4 at 2.88 Å) and 2 Lu at 3.40 Å. Co has 4 C (2 at 1.90 and 2 at 1.96 Å) and 6 Lu (2 at 2.83 and 4 at 2.88 Å). C has 1 C at 1.38 Å, 2 Co at 1.90 and 1.96 Å and 4 Lu (2 at 2.56 and 2 at 2.58 Å). The shortest Co–Co distance is 3.40 Å.", "Formation energy: −0.364 eV per atom, from hcp Lu (space group P6_3/mmc), ferromagnetic hcp Co (space group P6_3/mmc) and graphite (space group P6_3/mmc).", "Magnetism: no moments. No lower state came from starting with parallel or opposed spins.", "Band gap (PBE+D3): none, so it is a metal. The density of states at the Fermi level, averaged over about 0.1 eV, is 0.41 per eV per atom."]}, "run_times": {"this_calculation": ["PBE+D3 single point, 12 runs: from 4 s (4 atoms, 768 k-points, light settings) to 21 s (8 atoms, 384 k-points, spin-polarised, light settings) on 4 vCPUs (AMD EPYC), summing to 99 s.", "PBE+D3 relaxation (4 atoms, 900 k-points, 5 steps): 9 s on 4 vCPUs (AMD EPYC).", "PBE+D3 relaxation (4 atoms, 4,500 k-points, 5 steps): 26 s on 16 vCPUs (AMD EPYC).", "PBE+D3 single point with band energies (4 atoms, 972 k-points, bands at 726 k-points): 12 s on 4 vCPUs (AMD EPYC).", "s-dftd3, D3 dispersion energies at several volumes (4 atoms): 1 s on 4 vCPUs (AMD EPYC).", "Together these used 15 vCPU-minutes."]}}